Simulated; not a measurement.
{"formula": "Ni14RhCu", "space_group": "Amm2", "property": "Bader charges", "method": {"name": "r²SCAN, with Bader's analysis of the density", "program": "our DFT code", "known_error": "In our tests on over 100 crystals, our DFT code's and VASP's mean charges of an element differed by 0.01 e in the median, and by about 0.3 e at most, in perchlorates, where our DFT code's match a calculation with all the electrons."}, "notes": ["Sites are numbered by element in the order of the structure's list, and are given only where an element's atoms differ by 0.05 e or more.", "A Bader charge is not an oxidation state: in a salt it's usually smaller, and in an alloy it also counts how the atoms share the space.", "Our own script averages the atoms' charges, and gives any maximum of the density on a bond between two like atoms of a non-metal or metalloid to those atoms.", "Electrons between the atoms, as in an electride, count as an atom's unless the density has a maximum there.", "The remaining notes are on the crystal's structure and ground state.", "r²SCAN can give a metal moments that are too large, or that the real one lacks, and can choose the wrong order."], "structure": {"cell": {"a": 8.123, "b": 4.965, "c": 8.616}, "sites": [["Ni", "2a", 0, 0, 0], ["Ni", "2a", 0, 0, 0.5005], ["Ni", "4c", 0.2472, 0, 0.1651], ["Ni", "4c", 0.2484, 0, 0.666], ["Ni", "4d", 0, 0.2505, 0.7492], ["Ni", "4e", 0.5, 0.2483, 0.082], ["Ni", "8f", 0.2454, 0.2485, 0.9172], ["Rh", "2b", 0.5, 0, 0.3323], ["Cu", "2b", 0.5, 0, 0.8325]], "relaxed_in": "r²SCAN", "starting_structure": "a calculated one from the Alexandria database"}, "values": {"mean_charges_e": {"Ni": 0.02, "Rh": -0.35, "Cu": 0.08}, "charges_of_unlike_sites_e": {"Ni1": -0.04, "Ni2": 0.01, "Ni3": 0.03, "Ni4": 0.04, "Ni5": -0.01, "Ni6": 0.03, "Ni7": 0.03}, "mean_basin_volumes_Å3": {"Ni": 10.7, "Rh": 14.1, "Cu": 10.3}}, "ground_state": {"method": "r²SCAN", "program": "our DFT code", "energy_above_hull_meV_per_atom": 35, "magnetic_order": "ferromagnetic"}, "run_times": {"this_property": ["Our DFT code, r²SCAN single point with Bader charges (16 atoms, 1,296 k-points, spin-polarised): 17 min on 16 vCPUs (Intel Xeon)."]}}